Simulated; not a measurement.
{"series": "Knocking atoms off bare Ge(100), with buckled dimers (p(2×2)), then modified (added F: 6 in the cell, or 4.7 per nm²), along the normal", "what_changes": "the kicked atoms", "about": "These values are gathered from the members' own records, and the series may have further members that aren't given here. A pair of members is compared in the methods that have both. The methods disagree on it if two put it in opposite orders, each by more than any stated margin, and it's otherwise too close to tell if one is within that margin. Signs are counted likewise. A percentage is null where the mean size is within the margin. Agreement between methods doesn't show that they're right.", "quantities": [{"quantity": "the least kick that takes it off, in eV", "methods_and_checks": ["Molecular dynamics in r²SCAN in VASP, on few k-points, with each threshold found to within 3%. Where surfaces are compared, each has one site, chosen for its few bonds to the host, and beside a foreign atom if any is. It needn't be the easiest site. A group's atoms all get the same velocity, and the threshold for a recoil of just one of them could be quite different. A sample was searched again in other functionals. Three thresholds in r²SCAN were checked against electron-beam damage. A threshold's largest part is the energy to free an atom, which was checked by 24 elements' cohesive energies, without zero-point or spin–orbit terms. In r²SCAN those are a mean of 0.36 eV (6%) off, and the differences between elements 0.51 eV (25%), of which 94% have the right sign. The three thresholds meet the marks that were set beforehand, but those differences miss theirs, of 20%, so a comparison between elemental solids is rough."], "members": [{"member": "F from atom 74, with 1 bond to Ge", "r²SCAN": 5.1}, {"member": "GeF from atom 65, with 3 bonds to Ge", "note": "After a weaker kick it comes back while moving fast sideways, and might then bounce off.", "r²SCAN": 5.89}]}, {"quantity": "the frozen removal energy, in eV", "methods_and_checks": ["In VASP, on few k-points. The energy to take the kicked atoms far away with every atom frozen, theirs and the slab's, as single points on the r²SCAN structure. The slab and the free atoms are each neutral, and each the lowest that a few starting spins led to. The other methods start from r²SCAN's electronic states, and only rVV10 has long-range dispersion. Nothing relaxes, so it's more than a desorption energy. It can't be measured."], "members": [{"member": "F from atom 74, with 1 bond to Ge", "r²SCAN": 4.7, "r²SCAN+rVV10": 4.73, "PBEsol": 5.07, "RPBE": 4.51, "HSE06": 4.56}, {"member": "GeF from atom 65, with 3 bonds to Ge", "r²SCAN": 4.74, "r²SCAN+rVV10": 4.92, "PBEsol": 4.64, "RPBE": 3.75, "HSE06": 4.82}], "agreement": {"margin": 0.1, "all methods": {"on_each_member's_sign": {"agree": 2, "disagree": 0}, "on_each_pair's_order": {"agree": 0, "disagree": 1}}, "r²SCAN+rVV10 against r²SCAN": {"on_each_member's_sign": {"agree": 2, "disagree": 0}, "on_each_pair's_order": {"agree": 0, "disagree": 0, "too_close_to_tell": 1}, "mean_difference": 0.105, "mean_absolute_difference_as_percent_of_the_mean_size": 2.2, "mean_absolute_difference_in_changes_between_members_as_percent_of_their_mean_size": null}, "PBEsol against r²SCAN": {"on_each_member's_sign": {"agree": 2, "disagree": 0}, "on_each_pair's_order": {"agree": 0, "disagree": 0, "too_close_to_tell": 1}, "mean_difference": 0.135, "mean_absolute_difference_as_percent_of_the_mean_size": 5.0, "mean_absolute_difference_in_changes_between_members_as_percent_of_their_mean_size": null}, "RPBE against r²SCAN": {"on_each_member's_sign": {"agree": 2, "disagree": 0}, "on_each_pair's_order": {"agree": 0, "disagree": 0, "too_close_to_tell": 1}, "mean_difference": -0.59, "mean_absolute_difference_as_percent_of_the_mean_size": 12.5, "mean_absolute_difference_in_changes_between_members_as_percent_of_their_mean_size": null}, "HSE06 against r²SCAN": {"on_each_member's_sign": {"agree": 2, "disagree": 0}, "on_each_pair's_order": {"agree": 0, "disagree": 0, "too_close_to_tell": 1}, "mean_difference": -0.03, "mean_absolute_difference_as_percent_of_the_mean_size": 2.3, "mean_absolute_difference_in_changes_between_members_as_percent_of_their_mean_size": null}}}]}